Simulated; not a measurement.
{"molecule": "SbMe2(iPr)", "what": "The cross section and rate for the ionisation of isopropyldimethylantimony by electrons, with its polarisability, in the gas", "formula": "C5H13Sb", "ligands": {"Me": "methyl", "iPr": "isopropyl"}, "about": "Each species is calculated as one molecule in vacuum, in its lowest form found. Molecules are chosen to fill series, and some have never been made.", "series": ["The ions of MMe2(iPr), in the gas", "The ions of Sb(iPr)X2, in the gas", "The ions of SbMe2X, in the gas"], "method": {"structure": "The lowest form found of the neutral, a singlet, from starts that the learned potential OrbMol-v2 proposed. It was relaxed in ωB97X-D3(BJ), in PySCF.", "cross_section": "The binary-encounter-Bethe (BEB) model of Kim and Rudd (Phys. Rev. A 50, 3954), a formula with no fitted constant, on the binding and kinetic energies of Hartree–Fock orbitals from PySCF 2.15.1. Those are in def2-TZVP. The level with the largest share (94%) of the orbital that ωB97X-D3(BJ)'s ion lacks is moved to ωB97M-V's vertical ionisation energy, as is any that lies above that, and the others keep Hartree–Fock's energies, which are often too deep. The rates depend strongly on those levels, so they're rougher than the peak. It's the total over all the ions that a collision gives, but leaves out excitation followed by autoionisation. Orbitals of like energies are listed together. Atoms beyond Ne have that basis uncontracted, and SBKJC core potentials, after Huo and Kim (Chem. Phys. Lett. 319, 576). Ionisation from those cores is left out.", "on_G₀W₀'s_levels": "The same sum, on ωB97X-D3(BJ)'s orbitals in that basis, with their binding energies from PySCF's G₀W₀ (density-fitted, by analytic continuation), and with no level moved. Each estimates a band of the photoelectron spectrum, without spin–orbit coupling, though beyond about 20 eV a real band often breaks up into satellites. Levels that DFT puts deeper than 40 eV only keep DFT's energies, and are marked so. A level's make-up is Löwdin's, in the free atoms' orbitals.", "dipole_and_polarisability": "ωB97M-V without its VV10 term, in PySCF, with all electrons in x2c-TZVPPall and diffuse functions. The polarisability is the electronic part alone, from the dipole in small static fields."}, "checks_against_measurements": ["On 13 measured peak cross sections of main-group molecules (etchants, CO2 and halides of Si, Ga, Ge and Sn), BEB on Hartree–Fock's levels is off by a mean of 1.54 Å² (20.6%), and it misses the limits that were set beforehand (20% in values, 50% in their differences, and 85% of those with the right sign). Its mean signed error is -9.8%, and its largest is 3.71 Å². Its differences between related molecules are 38% off, and 10 of the 11 that are clearly not zero have the right sign. On those 13, BEB on G₀W₀'s levels is off by 22.7%, and misses the limits too. On 7 more (alcohols, oxides of nitrogen and C2H2), which are too few to judge, the two are off by 12.5% and 20.6%, or 16.1% and 19.5% with a rough value for SiMe4.", "The rates, and the cross sections away from the peak, aren't checked.", "On 240 measured photoelectron bands up to 20 eV, of 50 small closed-shell molecules with no metal (matched in order), G₀W₀ is off by a mean of 0.24 eV (1.6%) and at most 1.0 eV, which passes the limit of 3% that was set beforehand. On 58 measured first bands of closed shells, many with heavy atoms, G₀W₀ is off by a mean of 0.15 eV (1.3%) and at most 0.5 eV, which passes the limit of 3% that was set beforehand. Radicals' aren't checked.", "On 16 measured polarisabilities (of hydrides, halides, three metallocenes and OsO4), ωB97M-V is off by a mean of 0.31 Å³ (3.6%), which passes the limit of 6% that was set beforehand, as do its trends. It had no case like this one, so this counts as unchecked."], "vertical_ionisation_energy_eV": {"ωB97M-V": 8.15, "PBE0-D3(BJ)": 8.04, "r²SCAN-D4": 8.0, "B2GP-PLYP-D3(BJ)": 8.12, "CCSD(T)": 8.2}, "Hartree–Fock_orbitals_[binding_eV,kinetic_eV,electrons]": [[8.4, 16.7, 2, "moved to the ionisation energy"], [10.3, 27.0, 2], [11.1, 25.5, 2], [13.0, 29.9, 2], [13.1, 33.1, 2], [14.6, 26.8, 6], [14.9, 25.5, 2], [15.3, 25.2, 4], [15.8, 22.2, 2], [16.6, 25.2, 2], [18.1, 18.0, 2], [21.5, 31.7, 2], [25.1, 33.9, 4], [25.8, 29.4, 2], [28.7, 33.5, 2], [305.3, 435.9, 10]], "BEB_cross_section_Å²": {"10 eV": 0.587, "12 eV": 1.51, "15 eV": 3.26, "20 eV": 7.58, "30 eV": 13.6, "50 eV": 18.1, "70 eV": 18.8, "100 eV": 18.0, "200 eV": 13.8, "500 eV": 7.9, "1000 eV": 4.74}, "its_peak": {"eV": 68, "Å²": 18.8}, "BEB_rate_coefficient_for_Maxwellian_electrons_m³_per_s": {"kT = 2 eV": {"value": 8.1e-16, "with_the_methods'_highest_and_lowest_ionisation_energies": [7.8e-16, 8.7e-16]}, "kT = 3 eV": {"value": 5.2e-15, "with_the_methods'_highest_and_lowest_ionisation_energies": [5.1e-15, 5.4e-15]}, "kT = 5 eV": {"value": 2.9e-14, "with_the_methods'_highest_and_lowest_ionisation_energies": [2.9e-14, 3e-14]}, "kT = 10 eV": {"value": 1.4e-13, "with_the_methods'_highest_and_lowest_ionisation_energies": [1.4e-13, 1.4e-13]}}, "on_G₀W₀'s_levels": {"G₀W₀_levels_[binding_eV,kinetic_eV,electrons,make-up]": [[8.4, 18.2, 2, "56% Sb 5p"], [9.8, 27.6, 2, "57% C 2p, 23% Sb 5p"], [10.5, 26.5, 2, "67% C 2p, 22% Sb 5p"], [12.2, 32.0, 4, "64% C 2p, 33% H 1s"], [13.7, 27.4, 6, "61% C 2p, 37% H 1s"], [14.0, 26.1, 2, "59% C 2p, 37% H 1s"], [14.3, 25.5, 4, "62% C 2p, 32% H 1s"], [14.8, 22.6, 2, "59% C 2p, 26% H 1s"], [15.4, 25.7, 2, "68% C 2p, 26% H 1s"], [16.5, 19.3, 2, "48% C 2p, 31% Sb 5s"], [19.2, 31.8, 2, "32% C 2s, 30% H 1s"], [21.9, 34.7, 2, "53% C 2s, 39% H 1s"], [22.3, 34.9, 2, "49% C 2s, 34% H 1s"], [22.5, 29.4, 2, "49% C 2s, 33% H 1s"], [24.7, 33.9, 2, "62% C 2s, 23% H 1s"], [279.4, 435.5, 10, "99% C 1s", "DFT's"]], "BEB_cross_section_Å²": {"10 eV": 0.497, "12 eV": 1.54, "15 eV": 3.86, "20 eV": 8.83, "30 eV": 15.5, "50 eV": 20.2, "70 eV": 20.8, "100 eV": 19.7, "200 eV": 15.1, "500 eV": 8.57, "1000 eV": 5.13}, "its_peak": {"eV": 66, "Å²": 20.8}, "BEB_rate_coefficient_for_Maxwellian_electrons_m³_per_s": {"kT = 2 eV": 8.3e-16, "kT = 3 eV": 5.7e-15, "kT = 5 eV": 3.3e-14, "kT = 10 eV": 1.6e-13}, "agreement": "Its first level, at 8.36 eV, is 2% above ωB97M-V's vertical ionisation energy without its spin–orbit shift. Its peak is 11% above that on Hartree–Fock's levels, and its rate at kT = 3 eV is 10% above theirs."}, "in_ωB97M-V": {"dipole_moment_D": 0.76, "mean_polarisability_Å³": 16.4}, "atoms_in_ωB97X-D3(BJ)_Å": "Sb 0.000 0.000 0.000; C -1.453 1.493 0.497; H -1.159 2.001 1.427; H -1.524 2.238 -0.310; H -2.440 1.034 0.653; C 1.552 1.414 -0.423; H 1.194 2.168 -1.141; H 1.856 1.921 0.505; H 2.432 0.906 -0.842; C -1.997 -0.895 -2.114; C -0.633 -0.210 -2.049; C 0.426 -0.962 -2.855; H -2.345 -0.996 -3.157; H -1.953 -1.911 -1.684; H -2.767 -0.332 -1.561; H -0.723 0.819 -2.437; H 0.127 -1.063 -3.913; H 0.578 -1.981 -2.458; H 1.401 -0.448 -2.834", "run_times": ["ωB97X-D3(BJ) relaxations of a neutral species, with its vibrations, and its single points in four functionals and with spin–orbit coupling, and its ions at that structure, its Hartree–Fock orbitals and its dipole in small fields, in PySCF (19 atoms): 612 s on 8 vCPUs (AMD EPYC).", "ωB97X-D3(BJ) single points of a neutral and its cation, with the neutral's Hartree–Fock orbitals and G0W0 levels, in PySCF (19 atoms): 78 s on 8 vCPUs (AMD EPYC)."]}